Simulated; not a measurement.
{"formula": "Ti7TaN8", "space_group": "Fm-3m", "property": "dilute substitutional solute", "of": {"solute": "Pd"}, "method": {"name": "r²SCAN supercell, relaxed in a fixed cell and corrected for its strain", "program": "dft", "known_error": "In pure non-magnetic metals, plain r²SCAN missed 22 measured heats of solution by 0.13 eV on average and up to 0.5, 32 changes of volume by 0.6 Å³ and up to 3.8, with transition metals' the worst, and 18 bindings with a vacancy by 0.07 eV and up to 0.2, and all three heats at saturation were 0.3 to 0.7 eV too high; no compound was checked."}, "notes": ["One atom of Pd took the place of one of Ta or Ti or N in a supercell of 96 atoms that repeats every 10.4 Å, and the atoms were relaxed in the fixed cell. Each of five unlike sites was calculated.", "No site between the atoms was calculated. Each relaxation kept its starting symmetry, so a lower form with less would have been missed. Zero-point motion and the entropy of vibrations are left out.", "An element's sites are numbered in the order in which the structure lists them.", "The values leave out spin–orbit coupling."], "values": {"replaces": "Ta", "heat_of_solution_from_its_element_eV": 2.81, "chemical_potential_of_the_replaced_atom_for_that_heat_from_its_element_eV": -1.56, "heat_of_solution_at_saturation_eV": 2.98, "change_of_volume_Å3_per_solute_atom": 2.5}, "structure": {"cell": {"a": 8.513}, "sites": [["Ti", "4a", 0, 0, 0], ["Ti", "24d", 0, 0.25, 0.25], ["Ta", "4b", 0.5, 0.5, 0.5], ["N", "8c", 0.25, 0.25, 0.25], ["N", "24e", 0.2483, 0, 0]], "relaxed_in": "r²SCAN", "starting_structure": "an ordered model of a disordered alloy, made by putting other elements into a structure from the Materials Project or the Crystallography Open Database and relaxing it with the learned potential PET-OMat"}, "ground_state": {"method": "r²SCAN", "program": "dft", "energy_above_hull_meV_per_atom": 30, "magnetic_order": "none"}, "notes_on_the_results": {"notes": ["Its heat of solution on Ta is 2.81 eV, counted from fcc Pd (space group Fm-3m, ferromagnetic in r²SCAN, unlike the real metal; the moments lower it by about 10 meV per atom). That is for the growth of the host that favours the solute most, with a chemical potential, counted from the element at 0 K, of −1.56 eV for Ta, in equilibrium with solid TiN from the Materials Project and solid TiTa₉N₁₂ from our own calculations. It would be 3.17 eV on Ti2, 3.61 eV on Ti1, 4.02 eV on N1 and 4.49 eV on N2, in the growth that favours each. So those differences aren't site preferences. In a growth in which the host is poorest in Ta, the Pd prefers the site of Ta to that of Ti2 by 0.36 eV. In a growth in which the host is poorest in Ti, the Pd prefers the site of Ta to that of Ti2 by 0.36 eV. In a growth in which the host is poorest in N, the Pd prefers the site of Ta to that of N1 by 0.04 eV. At saturation the heat on Ta is 2.98 eV, with chemical potentials, counted from the elements at 0 K, of −0.17 eV for Pd and −1.56 eV for Ta, in equilibrium with solid TiN from the Materials Project, solid TaPd₈ from OQMD and solid TiTa₉N₁₂ from our own calculations. That heat depends on how stable solid TaPd₈ and solid TiTa₉N₁₂ really are, for which only a predicted structure was used. The higher that is, the less dissolves. The host lies 30 meV per atom above its competing phases, which set the chemical potentials. Its own atoms' are on average that much higher, and one element's may be several times that, which would shift the heats.", "Relaxing moves the nearest atoms: 6 N by 0.15 Å outwards on average. By the cell's stress and the host's bulk modulus, each atom of Pd would swell the crystal by 2.5 Å³, or 26% of a mean atom's volume. The Pd has next to no moment."]}, "run_times": {"this_property": ["Choice of a supercell: 6 s on 16 vCPUs (AMD EPYC).", "r²SCAN single point, 3 runs (16 atoms, 1,080 k-points): 57 to 68 s each on 4 vCPUs (AMD EPYC), summing to 3.2 min.", "r²SCAN single point, 10 runs (96 atoms): from 68 s (3×3×3 k-mesh, spin-polarised) to 6.1 min (180 k-points) on 16 vCPUs (AMD EPYC), summing to 28 min.", "r²SCAN relaxation in a fixed cell, 10 runs (96 atoms, 3×3×3 k-mesh): from 49 s to 2.8 min (both of those: 5 steps) on 16 vCPUs (AMD EPYC), summing to 16 min.", "Together these used 12 vCPU-hours.", "Its runs, timed or not, include those on the perfect crystal, but not any shared ones behind its elements' energies and its competing phases."]}}